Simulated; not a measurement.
{"formula": "Rb5CeO4", "space_group": "Cmmm", "property": "electric field gradients and quadrupole couplings", "method": {"name": "r²SCAN+rVV10", "program": "dft", "known_error": "In our tests on 74 crystals, 83 quadrupole couplings of various elements lay typically 10% from the measured ones, and within 25% four times in five, though small ones can be far off."}, "notes": ["The gradients are for atoms at rest. Vzz is the tensor's principal value of largest size. A coupling is the size of eQVzz/h, for the isotope's tabulated quadrupole moment Q (Stone, IAEA, INDC(NDS)-0833, 2021). A site's number counts its element's sites in the structure's order.", "Spin–orbit coupling is left out, which can move the gradients at and beside Ce. In our tests it moved some heavy elements' by next to nothing, and Bi's in Bi₂Se₃ by over half.", "The remaining notes are on the crystal's structure and ground state.", "r²SCAN leaves the 4f electron of trivalent Ce at the Fermi level, which can make an insulator a metal. A partly filled 4f shell has several states in r²SCAN, and a calculation can end in one that is up to 0.1 eV per atom above the lowest."], "caution": "Some of these results are doubtful; see the notes after them.", "structure": {"cell": {"a": 3.726, "b": 20.364, "c": 7.685}, "sites": [["Rb", "2a", 0, 0, 0], ["Rb", "8n", 0, 0.3617, 0.2715], ["Ce", "2d", 0, 0, 0.5], ["O", "4j", 0, 0.1054, 0.5], ["O", "4l", 0, 0.5, 0.2982]], "relaxed_in": "r²SCAN+rVV10", "starting_structure": "a calculated one from the Alexandria database"}, "values": {"sites": {"Rb1": {"Vzz_1e21_V_per_m2": 15.2, "asymmetry": 0.62, "Vzz_axis": "along b", "isotope": "87Rb", "quadrupole_coupling_size_MHz": 49.0, "highest_NQR_line_MHz": 26.0}, "Rb2": {"Vzz_1e21_V_per_m2": -7.51, "asymmetry": 0.93, "Vzz_axis": "at 52° to its shortest bond (to O)", "isotope": "87Rb", "quadrupole_coupling_size_MHz": 24.2, "highest_NQR_line_MHz": 13.8}, "Ce": {"Vzz_1e21_V_per_m2": null}, "O1": {"Vzz_1e21_V_per_m2": -1.45, "asymmetry": 0.51, "isotope": "17O", "quadrupole_coupling_size_MHz": 0.895, "highest_NQR_line_MHz": 0.257}, "O2": {"Vzz_1e21_V_per_m2": -1.49, "asymmetry": 0.35, "isotope": "17O", "quadrupole_coupling_size_MHz": 0.921, "highest_NQR_line_MHz": 0.27}}}, "ground_state": {"method": "r²SCAN+rVV10", "program": "dft", "energy_above_hull_meV_per_atom": 40, "magnetic_order": "none"}, "notes_on_the_results": {"notes": ["In 10²¹ V/m², Vzz comes out as +21.6 (asymmetry 0.76) at Ce. That isn't given as a value, since the f shell may be partly filled, and this calculation can't be relied on for which of its orbitals are filled.", "At O1 and O2, a coarser mesh of k-points may change the gradient by up to a quarter, or by 0.04 × 10²¹ V/m² where it is small.", "Where the asymmetry is near 1, Vzz's sign and axis say little.", "The remaining notes are on the crystal's structure and ground state.", "The crystal's relaxation began in space group C2/m with 10 atoms in the primitive cell, and ended within 0.03 Å of the higher symmetry of space group Cmmm."]}, "run_times": {"this_property": ["r²SCAN+rVV10 single point with electric field gradients, 2 runs (10 atoms): 35 s (756 k-points) and 49 s (1,440 k-points) on 16 vCPUs (Intel Xeon)."]}}